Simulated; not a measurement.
{"formula": "Bi4(Te2O10)(IO3)2Cl2", "space_group": "Cc", "property": "refractive index and optical absorption", "method": {"name": "r²SCAN by independent particles, moved to HSE06's gap, without excitons, local fields, phonons or spin–orbit coupling", "program": "dft", "known_error": "In our tests on 54 crystals with direct gaps over 1.2 eV, it missed the refractive index measured below the gap by 3% on average, while Abbe numbers were about a quarter too high, and absorption near the edge was often only half the measured."}, "notes": ["If p, d or f levels of Bi, Te and I form a band edge, spin–orbit coupling mixes them, which can brighten a weak or forbidden transition, though not one that parity forbids.", "The onsets share the error of HSE06's gap. In our tests on 56 compounds of Tl, Pb or Bi, HSE06 without spin–orbit coupling missed the measured gap by 0.5 eV on average, and was usually too wide.", "Coordinates of k are in the reciprocal axes of the conventional cell.", "The remaining notes are on the crystal's structure and ground state.", "With spin–orbit coupling a gap in r²SCAN is usually too narrow, so it needn't be nearer the real one than the gap without."], "caution": "Some of these results are doubtful; see the notes after them.", "values": {"refractive_index_at_long_wavelengths": 2.11, "electronic_permittivity": 4.43, "refractive_index_at_589_nm": 2.17, "refractive_index_at_589_nm_by_polarisation": {"at 26° from c": 2.13, "at 12° from a": 2.19, "along b": 2.2}, "birefringence_at_long_wavelengths": 0.06, "birefringence_at_589_nm": 0.069, "abbe_number": 23, "onset_of_direct_absorption_at_1_per_μm_eV": 4.41, "onset_above_band_gap_eV": 0.07, "onset_of_direct_absorption_at_10_per_μm_eV": 4.53, "direct_absorption_at_589_nm_per_μm": 0, "efficiency_of_an_ideal_solar_cell_0.5_μm_thick_by_direct_absorption_percent": 0.0}, "structure": {"cell": {"a": 22.035, "b": 5.305, "c": 15.172, "beta": 103.98}, "sites": [["Bi", "4a", 0, 0.1277, 0], ["Bi", "4a", 0.0346, 0.2074, 0.2636], ["Bi", "4a", 0.3006, 0.1917, 0.6569], ["Bi", "4a", 0.3333, 0.1286, 0.9155], ["Te", "4a", 0.3979, 0.3202, 0.2925], ["Te", "4a", 0.4391, 0.1817, 0.1188], ["I", "4a", 0.143, 0.2498, 0.7208], ["I", "4a", 0.1737, 0.2962, 0.0236], ["Cl", "4a", 0.0603, 0.3851, 0.448], ["Cl", "4a", 0.2772, 0.4282, 0.4584], ["O", "4a", 0.0105, 0.097, 0.6474], ["O", "4a", 0.114, 0.071, 0.8077], ["O", "4a", 0.1157, 0.1385, 0.0711], ["O", "4a", 0.1334, 0.4438, 0.2664], ["O", "4a", 0.1995, 0.4727, 0.6125], ["O", "4a", 0.2256, 0.1821, 0.7636], ["O", "4a", 0.236, 0.0643, 0.055], ["O", "4a", 0.3252, 0.118, 0.2578], ["O", "4a", 0.3532, 0.3847, 0.8071], ["O", "4a", 0.364, -0.0018, 0.0749], ["O", "4a", 0.3922, 0.4467, 0.1687], ["O", "4a", 0.412, 0.168, 0.4099], ["O", "4a", 0.4215, 0.3251, 0.9994], ["O", "4a", 0.4463, 0.056, 0.2427], ["O", "4a", 0.4768, 0.4816, 0.3381], ["O", "4a", 0.4917, 0.0908, 0.6068]], "relaxed_in": "r²SCAN", "starting_structure": "a measured one from the Crystallography Open Database"}, "ground_state": {"method": "r²SCAN", "program": "dft", "energy_above_hull_meV_per_atom": 0, "magnetic_order": "none"}, "notes_on_the_results": {"notes": ["Every transition is moved up by 0.79 eV, which makes the least direct gap 4.34 eV, as in HSE06. That is also its band gap.", "The transition across r²SCAN's least direct gap, at a point near k = (0, 0.19, 0), is weak: its Kane energy 2|p|²/m is 0.06 eV, as a mean over polarisations. The first transition at that point whose mean Kane energy is 1 eV or more lies 0.74 eV higher.", "The polarisations' onsets lie close together: their spread, from where one reaches 1 per μm to where all do, is 0.07 eV.", "Up to 11 eV, the mean ε₂, smoothed by 0.1 eV, has a peak of 6.4 at 6.6 eV.", "Spin–orbit coupling, which is left out, narrows the least direct gap by 0.49 eV, and may move the onsets by as much.", "The remaining notes are on the crystal's structure and ground state.", "The ground state's band edges weren't searched for again with spin–orbit coupling, so its gap with that may be too wide.", "Without spin–orbit coupling, a wide gap in r²SCAN of an oxide of Bi is typically within about 10% of the measured edge of absorption."]}, "run_times": {"this_property": ["HSE06 single point with band energies (52 atoms, 10 k-points, bands at 5 k-points): 98 s on 32 vCPUs (Intel Xeon).", "r²SCAN single point with independent-particle optics (52 atoms, 24 k-points, 12-point k-mesh for the optics, 410 bands, k·p interpolation between the k-points): 60 s on 16 vCPUs (AMD EPYC).", "r²SCAN single point with independent-particle optics (52 atoms, 24 k-points, 1 k-point for the optics, 96 empty bands): 84 s on 16 vCPUs (Intel Xeon).", "Together these used 91 vCPU-minutes."]}}